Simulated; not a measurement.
{"formula": "Y2Si3O3N4", "space_group": "P-42_1m", "property": "piezoelectric response", "method": {"name": "r²SCAN, from the Berry phases and stresses of strained cells, the Born charges and the vibrations at Γ, at 0 K", "program": "dft", "known_error": "In our tests of r²SCAN on three crystals like wurtzite, d₃₃ was 2 to 20% from the measured one, and a soft crystal's coefficients, or those whose electrons' and atoms' parts largely cancel, can be much further off."}, "notes": ["The coefficients are the independent ones of one domain, in Voigt's notation, with x along a and y in the plane of a and b. e is for a held strain, and d for a free crystal. Both change sign in the inverted crystal.", "The remaining notes are on the crystal's structure and ground state.", "The gap in r²SCAN is typically 20 to 30% too narrow, by our tests."], "structure": {"cell": {"a": 7.591, "c": 4.903}, "sites": [["Y", "4e", 0.1702, 0.6702, 0.4965], ["Si", "2a", 0, 0, 0], ["Si", "4e", 0.3551, 0.8551, 0.0549], ["O", "2c", 0, 0.5, 0.8165], ["O", "4e", 0.3688, 0.8688, 0.7218], ["N", "8f", 0.0766, 0.1677, 0.7928]], "relaxed_in": "r²SCAN", "starting_structure": "a calculated one from the Materials Project"}, "values": {"largest_longitudinal_e_C_per_m2": 0.36, "largest_longitudinal_d_pC_per_N": 2.0, "largest_shear_d_pC_per_N": 4.8, "size_of_hydrostatic_d_pC_per_N": 0.0, "largest_longitudinal_g_mV_m_per_N": 17.2, "largest_thickness_coupling_k2_percent": 0.4, "largest_shear_thickness_coupling_k2_percent": 1.5, "largest_clamped_film_e31f_C_per_m2": 0.45, "largest_harvesting_figure_GPa": 1.7, "e_C_per_m2": {"e14": 0.42, "e36": 0.1}, "d_pC_per_N": {"d14": 4.8, "d36": 0.8}, "elastic_constants_GPa": {"C11": 326, "C12": 126, "C13": 88.3, "C33": 293, "C44": 86.7, "C66": 128}}, "ground_state": {"method": "r²SCAN", "program": "dft", "energy_above_hull_meV_per_atom": 26, "magnetic_order": "none"}, "notes_on_the_results": {"notes": ["The longitudinal e is largest in size along (x, y, z) = (0.58, 0.58, 0.58), at +0.36 C/m². Of that, +0.18 comes from the electrons with the atoms held, and +0.18 from the atoms' shifts, to which the vibration at 161 cm⁻¹ (48% Y, 27% N and 18% Si, by kinetic energy) gives +0.34.", "A plate's most nearly longitudinal thickness vibration has a coupling k² of up to 0.4%, with the plate's normal along (x, y, z) = (0.54, 0.54, 0.65). Along it, the static permittivity with the cell held is 12.7, and the stiffness against stretching is 298 GPa. A shear thickness vibration's k² is up to 1.5%, with the normal along the lattice's [110]. Its motion is along (x, y, z) = (0.00, 0.00, 1.00), with an e of 0.42 C/m² in size and a stiffness at zero field of 86.7 GPa. The static permittivity along that normal is 14.5.", "In a film that its substrate holds in the plane, the transverse coefficient e₃₁,f, which is the charge on its faces for a stretch in the plane, is up to 0.45 C/m² in size, with the film's normal along (x, y, z) = (0.39, 0.80, 0.46). With that normal, e₃₁,f is −0.45 C/m² for a stretch along (x, y, z) = (−0.62, −0.14, 0.77), against +0.01 for one across that. Of the −0.45, −0.17 comes from the electrons with the atoms held, and −0.28 from the atoms' shifts, to which the vibration at 161 cm⁻¹ (48% Y, 27% N and 18% Si, by kinetic energy) gives −0.48. The harvesting figure e₃₁,f²/ε is up to 1.7 GPa, with the normal along (x, y, z) = (0.42, 0.75, 0.51), where the film's relative permittivity is 13.5.", "In size, the largest longitudinal d is 2.0 pC/N, along (x, y, z) = (0.58, 0.58, 0.58). The largest voltage coefficient g of a plate with electrodes on its faces, which is d over the free crystal's permittivity, both along its normal, is 17.2 mV m/N, along (x, y, z) = (0.55, 0.55, 0.62). The largest shear coefficient of any cut is 4.8 pC/N in size, with the field along a, and the shear in the plane normal to the field. The crystal isn't polar, so an equal pressure on all sides gives no polarisation."]}, "run_times": {"this_property": ["r²SCAN DFPT Γ-point phonons, permittivity and Born charges with their ground state (24 atoms, 45 k-points, further k-points of its own for the field's response): 88 s on 16 vCPUs (Intel Xeon Platinum 8259CL).", "r²SCAN single point with Berry-phase polarisation, 5 runs (24 atoms, 80 k-points): 16 to 41 s each on 4 vCPUs (Intel Xeon), summing to 2.5 min.", "Together these used 33 vCPU-minutes."]}}